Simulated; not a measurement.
{"formula": "Lu2CoGe2", "space_group": "C2/m", "property": "magnetic moments under pressure", "method": {"name": "r²SCAN, from cells of slightly less and more volume with the shape and atoms relaxed, at 0 K", "program": "dft", "known_error": "In our tests of r²SCAN on three strongly magnetic metals, the net moment's fall with pressure was within 12% of the measured one in two of them, but three times too small in YFe₂, and in 29 crystals whose d ln m/d ln V was 1 or more, another meta-GGA found no magnetic order in half, and typically differed by a factor of two in the rest."}, "notes": ["The remaining notes are on the crystal's structure and ground state.", "r²SCAN puts the magnetic metals Cr, Fe and Co too low in energy beside many of their compounds, so one that has been made can seem unstable, most of all where that element is among its competing phases."], "caution": "The crystal's structure or ground state is in some doubt; see the notes after the results.", "values": {"log_moment_slope_with_log_volume": 25.2, "hydrostatic_bulk_modulus_GPa": 102}, "structure": {"cell": {"a": 10.125, "b": 4.11, "c": 9.916, "beta": 117.24}, "sites": [["Lu", "4i", 0.0065, 0, 0.3331], ["Lu", "4i", 0.1888, 0, 0.116], ["Co", "4i", 0.2736, 0, 0.6572], ["Ge", "4i", 0.3444, 0, 0.4394], ["Ge", "4i", 0.4837, 0, 0.1215]], "relaxed_in": "r²SCAN", "starting_structure": "a calculated one from the Materials Project"}, "ground_state": {"method": "r²SCAN", "program": "dft", "energy_above_hull_meV_per_atom": 12, "magnetic_order": "antiferromagnetic", "kind_of_order_is_decided_in_this_method": false}, "notes_on_the_results": {"notes": ["With 2% less and more volume (steps of 0.02 in ln V), and the shape and atoms relaxed, in the same magnetic order, the pressure changes by +2.15 and −1.95 GPa, which is a bulk modulus of 102 GPa. Each 1% of volume changes a by 0.35%, b by 0.29% and c by 0.38%, and the angles too.", "The integral of the spin density's size, which is 0.13 μB per atom, changes by −60.88% when squeezed and by +39.97% when stretched, so d ln m/d ln V is 25.21.", "The remaining notes are on the crystal's structure and ground state.", "The magnetic order is undecided, since the lowest states are too close to rank with confidence. DFT often gives a metal weak moments that the real one lacks, so this one's may not be real."]}, "run_times": {"this_property": ["r²SCAN relaxation in a fixed cell, 8 runs (20 atoms, 240 k-points, spin-polarised): from 1.8 min (2 steps) to 3.8 min (5 steps) on 16 vCPUs (AMD EPYC), summing to 24 min."]}}